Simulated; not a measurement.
{"what": "Modifying a surface, as before an etch: added S, on bare Mo(211)", "coverage": "12 S atoms in the cell, which is 12.4 per nm², or 3/2 for each (1×1) cell of the unreconstructed face", "series": "The coverage changes, through 1, 2, 4, 6, 8, 12 and 16 in the cell.", "method": "Plane-wave PAW DFT in our DFT code, with a smooth cutoff centred on 570 eV, a shifted 3×4 mesh, a dipole correction, and Gaussian smearing of 0.2 eV, extrapolated to zero. Slabs and gases were relaxed in r²SCAN+rVV10. RPBE and rev-vdW-DF2 are single points on the r²SCAN+rVV10 structures and lattice, and of those only rev-vdW-DF2 has dispersion. The cell keeps the untreated lattice, so a modified layer can be strained. Energies have no zero-point, thermal or spin–orbit terms, and none is a barrier. Each slab's energy had a search for lower electronic states, spin-polarised ones included. Each gas is the lowest of a few shapes, in each functional's own lowest spin, which needn't be the measured ground state.", "starting_surface": "Mo₆₄, over 96.8 Å². The slab was cut from the bulk crystal, with 8 atomic layers. The lowest 3 are held at the bulk's places.", "search": "Basin hopping with short anneals, on the learned potentials PET-MAD-XS and PET-MAD-S (1.6), which have no spin, tried 16,807 structures, with the added atoms on the surface, in its bonds and beneath it. From the lowest, 200 more were tried on another learned potential. The surface's own atoms could move, but none was added or lost. A structure didn't count if a molecule had come off, if two like added atoms had bonded, if one lay among the held atoms, or if it stood over 6 Å above the starting top. DFT calculated 8 of them and relaxed 6, with PET-MAD-S choosing the optimiser's steps. 11 others went uncalculated, for want of time. The lowest in this cell needn't be the real surface's form, nor one that it can reach.", "known_errors": "This kind's check against measurements passed for structures, and missed for energies and levels. In r²SCAN+rVV10, 25 bond lengths of adatoms on metals, Si and Ge were off by a mean 1.3% (0.03 Å), and the commonest site was right in all 30 layers, though for I on Ni(100) the lowest structure was a rebuilt one, and not the measured overlayer. It overbound H, O, Cl and I on metals by a mean 12% of the bond to the free atom (0.41 eV in 14 cases, against a mark of 8%), and by 28% in the four with a halogen. On those 14, rev-vdW-DF2 erred by 12% and RPBE by 5%. They take the lowest calculated coverage, which can be below the measured one. In r²SCAN+rVV10, eight changes of a work function, ionisation energy or electron affinity were off by a mean 38% (0.51 eV, against a mark of 25%), and 11 of 12 measured signs were right. The largest error was 87% (2.6 eV), for O on diamond, where the search found a rebuilt layer that the real surface needn't have. Against nine measured enthalpies of reactions among main-group gases, the bare electronic energies were off by a mean 2% (0.16 eV) in r²SCAN+rVV10, 8% in RPBE, 5% in rev-vdW-DF2 and 2% in HSE06. Against four of tungsten's fluorides, which also lack spin–orbit coupling, r²SCAN+rVV10 overbound by a mean 7% (0.9 eV). Removal energies haven't been checked against measurements, and aren't etch rates. They can jump by several eV between coverages, with how well the hole heals. Of about 1,600 whose remaining atoms another calculation also reached, a fifth were over 10% lower with the rest in its lowest known form. RPBE's removal energies can be far below the others'. In one test each on Si, TiN and HfO₂, relaxing the slabs in RPBE at its own volume raised them by 1, 5 and 19% (up to 0.65 eV), which closed under a fifth of that difference. A second search, twice as hard and from another seed, ended over 0.05 eV a cell above or below the first in 3 of 78 plain overlayers, and in 33 of 76 rebuilt layers. Those 33 differed by a median 3% of the mean reaction energy (0.04 eV), and four by over 10%. On the same structures and one k-point, VASP differed from our DFT code by a mean 0.7% in both 173 reaction energies (0.01 eV) and 100 removal energies (0.03 eV). Lower structures can still have been missed. A rebuilt layer's shift of levels depends on the structure that its search ended in, which all the methods share. In 76 such layers a second search moved it by a mean 22% (0.24 eV) in r²SCAN+rVV10, and by up to 2 eV, with a change of sign. It moved 78 plain overlayers' shifts by a mean 4%, and seven of those by 0.05 to 0.5 eV.", "doubts": ["Some of these results are doubtful; see the notes after them."], "lowest_structure_in_r²SCAN+rVV10": "Back bonds broken in the cell: 8. Added atoms that lie beneath a neighbour: 1. Atoms other than H, N, O, S and halogens that lie over 1.2 Å from the starting places that they best match: 3 Mo (up to 3.6 Å). New bonds among the surface's own atoms: 2 Mo–Mo.", "reaction_energies_eV (negative is downhill)": [{"reaction": "1/2 S₂(g) → S(surface)", "mean_from_the_starting_surface": {"r²SCAN+rVV10": -2.94, "RPBE": -2.27, "rev-vdW-DF2": -2.83}, "methods_on_its_sign": "they agree", "mean_from_8_to_12_in_the_cell": {"r²SCAN+rVV10": -1.84, "RPBE": -1.21, "rev-vdW-DF2": -1.83}}, {"reaction": "S(g) → S(surface)", "mean_from_the_starting_surface": {"r²SCAN+rVV10": -5.37, "RPBE": -4.61, "rev-vdW-DF2": -5.29}, "methods_on_its_sign": "they agree"}, {"reaction": "H₂S(g) → S(surface) + H₂(g)", "mean_from_the_starting_surface": {"r²SCAN+rVV10": -2.12, "RPBE": -1.5, "rev-vdW-DF2": -2.07}, "methods_on_its_sign": "they agree"}], "taking_off_an_atom": {"about": "The energy to take one atom of the surface into the gas, alone or with ligands from within 5 Å. PET-MAD-S ranked up to 12 unlike atoms that have enough within that reach, mostly with only their own and the nearest others, and DFT relaxed what the easiest of those left behind. That had no further search, so each value is an upper bound on its reaction's energy in this cell. A lone atom was taken from a modified site. Bonds and moves are net changes, since a like atom can drop into the hole. Only these products were tried.", "from_this_surface": [{"leaves_as": "Mo(g)", "its_unpaired_electrons_in_r²SCAN+rVV10": 6, "energy_eV": {"r²SCAN+rVV10": 6.25, "RPBE": 5.81, "rev-vdW-DF2": 6.98}, "methods_on_the_sign": "they agree", "bonds_cut": {"Mo–Mo": 1, "Mo–S": 4}, "net_bonds_gained_by_the_rest": {"Mo–S": 1}, "atoms_tried": 12, "largest_move_of_the_rest_Å": 1.02, "doubts": ["Some of these results are doubtful; see the notes after them."], "notes_on_the_results": {"doubts": ["It's magnetic in r²SCAN+rVV10 (0.7 μB over all atoms) but hardly or not at all in RPBE, so that may be r²SCAN's known excess of magnetism."]}}], "from_the_starting_surface": [{"leaves_as": "Mo(g)", "its_unpaired_electrons_in_r²SCAN+rVV10": 6, "energy_eV": {"r²SCAN+rVV10": 7.0, "RPBE": 6.47, "rev-vdW-DF2": 7.65}, "methods_on_the_sign": "they agree", "bonds_cut": {"Mo–Mo": 5}, "atoms_tried": 3, "largest_move_of_the_rest_Å": 0.06, "doubts": ["Some of these results are doubtful; see the notes after them."], "notes_on_the_results": {"doubts": ["It's magnetic in r²SCAN+rVV10 (1.6 μB over all atoms) but hardly or not at all in RPBE, so that may be r²SCAN's known excess of magnetism.", "In r²SCAN+rVV10 the program warned of: unconfirmed state.", "In RPBE the program warned of: unconfirmed state.", "In rev-vdW-DF2 the program warned of: unconfirmed state."]}}]}, "the_modified_layer": {"about": "All in r²SCAN+rVV10, as means over each group. For the surface's own atoms, two numbers are the values before and after the modification. Bonds are judged by distance. A back bond joins two of the starting surface's atoms, other than H and terminal groups, and counts as broken once it's 25% longer or another atom has gone into it. ICOHP (more negative for a stronger covalent bond, and not a bond energy) and the bond order ICOBI come from our DFT code's own, still provisional projection, and compare only between bonds of the same elements. Bader's charges are left out where their basins are in doubt. Löwdin's depend on the projection, and show only trends.", "added_atoms": [{"atoms": "4 S, bonded to 4 Mo", "height_over_those_Å": 1.28, "Bader_charge_e": -0.8, "Löwdin_charge_e": -0.18, "S–Mo": {"length_Å": 2.457, "range_Å": [2.29, 2.6], "ICOHP_eV": -2.81, "ICOBI": 0.46}}, {"atoms": "4 S, bonded to 3 Mo", "height_over_those_Å": 1.49, "Bader_charge_e": -0.73, "Löwdin_charge_e": -0.21, "S–Mo": {"length_Å": 2.405, "range_Å": [2.3, 2.5], "ICOHP_eV": -3.34, "ICOBI": 0.6}}, {"atoms": "2 S, bonded to 5 Mo", "height_over_those_Å": 1.09, "Bader_charge_e": -0.88, "Löwdin_charge_e": -0.17, "S–Mo": {"length_Å": 2.501, "range_Å": [2.34, 2.64], "ICOHP_eV": -2.46, "ICOBI": 0.38}}, {"atoms": "1 S, bonded to 2 Mo", "height_over_those_Å": 1.42, "Bader_charge_e": -0.7, "Löwdin_charge_e": -0.32, "S–Mo": {"length_Å": 2.349, "range_Å": [2.32, 2.38], "ICOHP_eV": -4.24, "ICOBI": 0.83}}, {"atoms": "1 S, bonded to 7 Mo, with at least one of those over 0.6 Å above it", "height_over_those_Å": 0.21, "Bader_charge_e": -1.11, "Löwdin_charge_e": 0.08, "S–Mo": {"length_Å": 2.478, "range_Å": [2.3, 2.65], "ICOHP_eV": -2.38, "ICOBI": 0.33}}], "lowest_and_highest_added_atom_over_the_starting_top_Å": [-0.41, 2.77], "mean_distance_to_the_nearest_like_added_atom_Å": {"S": 3.06}, "the_surface's_atoms": [{"atoms": "5 Mo, bonded to 1 S of the added atoms", "rise_Å": -0.05, "Bader_charge_e": [0.07, 0.18], "change_of_Löwdin_charge_e": 0.03, "back_bonds_an_atom": {"before": 7.4, "kept": 6.8, "broken": 0.6, "new": {"Mo": 0.4}}, "kept_back_bonds": {"to": "Mo", "length_Å": [2.714, 2.719], "ICOHP_eV": [-2.03, -1.99], "ICOBI": [0.512, 0.483]}}, {"atoms": "5 Mo, bonded to 2 S of the added atoms", "rise_Å": -0.01, "Bader_charge_e": [0.07, 0.31], "change_of_Löwdin_charge_e": 0.06, "back_bonds_an_atom": {"before": 7.4, "kept": 6.8, "broken": 0.6}, "kept_back_bonds": {"to": "Mo", "length_Å": [2.718, 2.744], "ICOHP_eV": [-2.02, -1.9], "ICOBI": [0.506, 0.465]}}, {"atoms": "5 Mo, bonded to 3 S of the added atoms", "rise_Å": 0.27, "Bader_charge_e": [-0.12, 0.57], "change_of_Löwdin_charge_e": 0.24, "back_bonds_an_atom": {"before": 5.4, "kept": 5.2, "broken": 0.2, "new": {"Mo": 0.6}}, "kept_back_bonds": {"to": "Mo", "length_Å": [2.661, 2.778], "ICOHP_eV": [-2.46, -1.81], "ICOBI": [0.692, 0.462]}}, {"atoms": "3 Mo, bonded to 4 S of the added atoms", "rise_Å": 0.96, "Bader_charge_e": [-0.16, 0.91], "change_of_Löwdin_charge_e": 0.33, "back_bonds_an_atom": {"before": 5.0, "kept": 2.7, "broken": 2.3, "new": {"Mo": 0.7}}, "kept_back_bonds": {"to": "Mo", "length_Å": [2.663, 2.863], "ICOHP_eV": [-2.51, -1.49], "ICOBI": [0.709, 0.394]}}, {"atoms": "1 Mo, bonded to 5 S of the added atoms", "rise_Å": 1.43, "Bader_charge_e": [-0.16, 1.04], "change_of_Löwdin_charge_e": 0.39, "back_bonds_an_atom": {"before": 5.0, "kept": 3.0, "broken": 2.0, "new": {"Mo": 2.0}}, "kept_back_bonds": {"to": "Mo", "length_Å": [2.694, 2.991], "ICOHP_eV": [-2.4, -1.03], "ICOBI": [0.654, 0.305]}}], "broken_back_bonds_in_the_cell": 8, "the_cell's_net_and_summed_absolute_moments_μB": {"before": [0.0, 1.5], "after": [-0.08, 0.8], "note": "0.7 of that last sum lies on the held atoms at the slab's back, and not in the modified layer."}}, "levels_eV": {"work_function_before_and_after": {"r²SCAN+rVV10": [4.2, 5.19], "RPBE": [3.93, 4.95], "rev-vdW-DF2": [4.35, 5.24]}, "its_change": {"r²SCAN+rVV10": 0.99, "RPBE": 1.02, "rev-vdW-DF2": 0.89}}, "other_structures": {"others_that_r²SCAN+rVV10_relaxed_to_within_0.01_to_0.2_eV_a_cell": 4, "some_with_other_sites_or_bonds (which needn't be the next lowest)": [{"r²SCAN+rVV10_energy_above_this_one_eV_a_cell": 0.13, "added_atoms": "6 S bonded to 4 Mo; 2 S bonded to 3 Mo; 2 S bonded to 5 Mo; 1 S bonded to 2 Mo; 1 S bonded to 7 Mo, with at least one of those over 0.6 Å above it. Broken bonds of the surface's own: 8. New ones: 5."}, {"r²SCAN+rVV10_energy_above_this_one_eV_a_cell": 2.62, "added_atoms": "8 S bonded to 4 Mo; 4 S bonded to 2 Mo. Broken bonds of the surface's own: 4."}]}, "structure": {"about": "Relaxed in r²SCAN+rVV10, in Cartesian Å, and without its 32 deepest atoms.", "cell": [[10.891, 0.0, 0.0], [0.0, 8.893, 0.0], [0.0, 0.0, 28.0]], "added": ["S 1.59 8.85 13.56", "S 9.26 8.16 13.28", "S 7.53 4.25 13.07", "S 10.44 5.26 13.04", "S 2.06 3.36 12.92", "S 9.52 2.08 12.20", "S 5.16 2.51 11.97", "S 5.90 6.58 11.90", "S 2.70 6.24 11.78", "S 7.02 0.11 10.62", "S 4.13 0.00 10.41", "S 1.04 8.87 10.37"], "others": ["Mo 8.32 6.33 12.25", "Mo 0.36 7.33 12.21", "Mo 0.86 1.57 12.05", "Mo 3.56 4.03 11.14", "Mo 9.05 4.25 11.08", "Mo 0.91 4.57 11.07", "Mo 6.29 4.36 11.03", "Mo 9.33 0.01 10.92", "Mo 4.46 6.53 9.87", "Mo 7.30 6.72 9.82", "Mo 9.94 6.58 9.72", "Mo 10.08 2.28 9.70", "Mo 7.29 2.25 9.65", "Mo 4.56 2.24 9.63", "Mo 1.81 2.27 9.61", "Mo 1.68 6.67 9.60", "Mo 8.19 4.46 8.46", "Mo 2.74 4.45 8.44", "Mo 0.03 4.45 8.44", "Mo 5.54 8.85 8.43", "Mo 2.80 8.89 8.43", "Mo 5.46 4.49 8.42", "Mo 8.26 0.01 8.38", "Mo 0.00 0.00 8.32", "Mo 6.36 6.66 7.18", "Mo 3.64 6.67 7.16", "Mo 6.39 2.23 7.16", "Mo 9.07 6.66 7.16", "Mo 9.09 2.24 7.13", "Mo 0.93 2.24 7.11", "Mo 3.66 2.22 7.10", "Mo 0.91 6.65 7.09"]}, "notes_on_the_results": {"doubts": ["It's magnetic in r²SCAN+rVV10 (0.8 μB over all atoms) but hardly or not at all in RPBE, so that may be r²SCAN's known excess of magnetism.", "Of the starting surface: It's magnetic in r²SCAN+rVV10 (1.5 μB over all atoms) but hardly or not at all in RPBE, so that may be r²SCAN's known excess of magnetism."]}, "run_times": ["r²SCAN+rVV10 relaxation of the starting surface in our DFT code, with other functionals' single points (64 atoms): 2,673 s on 32 vCPUs (AMD EPYC).", "r²SCAN+rVV10 relaxations of a gas in our DFT code, with other functionals' single points, 5 runs (1 to 3 atoms): 29 to 924 s each on 8 vCPUs (AMD EPYC).", "relaxations with the treatment undone, on the learned potential PET-MAD-S (1.6): 21 s on 32 vCPUs (Intel Xeon).", "r²SCAN+rVV10 relaxations of the surfaces that products leave behind, in our DFT code, with other functionals' single points, 2 runs (63 to 75 atoms): 2,198 to 9,409 s each on 32 vCPUs (AMD EPYC, Intel Xeon).", "basin hopping on the learned potentials PET-MAD-XS and PET-MAD-S (1.6), 2 runs (76 atoms): 1,467 to 1,538 s each on 16 vCPUs (AMD EPYC, Intel Xeon).", "random changes to structures, with no calculation: 5 s on 4 vCPUs (Intel Xeon).", "relaxations with a learned potential, and not DFT (76 atoms): 24 s on one shared H100.", "r²SCAN+rVV10 relaxations of a coverage's candidates in our DFT code, with other functionals' single points, 2 runs (76 atoms): 10,707 to 18,769 s each on 32 vCPUs (AMD EPYC, Intel Xeon)."]}